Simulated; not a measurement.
{"formula": "WTe0.5Se1.5", "space_group": "P6_3/mmc", "property": "random alloy", "of": {"alloy": "W(Te1-xSex)2", "x": 0.75}, "method": {"name": "r²SCAN+rVV10 on a special quasirandom cell of 90 atoms, at 0 K and without the entropy of mixing; the gap is HSE06's without spin–orbit coupling, self-consistent on one k-point, plus what a dense mesh adds in the end members, and with degenerate band edges averaged", "program": "The DFT code, and icet 4.0 for the arrangement", "known_error": "In our tests on 150 semiconductors to which it gave 1 to 4 eV, HSE06 missed the measured gap by 0.3 eV on average, and was up to about 1 eV too narrow in ionic ones; in 15 alloys, mostly of tetrahedral semiconductors, its bowing was 0.2 eV off on average."}, "notes": ["The distances are means over each shared site's 3 nearest atoms.", "The formation energy is relative to bcc W, trigonal Te and trigonal Se.", "Coordinates of k are in the reciprocal axes of the conventional cell."], "values": {"band_gap_eV": 1.47, "band_gap_with_spin_orbit_eV": 1.38, "gap_type": "indirect", "valence_top_at": "Γ", "conduction_bottom_at": "near k = (0.2, 0.19, 0)", "least_direct_gap_eV": 1.76, "gaps_to_the_conduction_edge_at_other_points_eV": {"K": 1.68}, "bowing_at_this_x_eV": -0.01, "end_members_gaps_in_this_structure_eV": {"WTe2": 1.24, "WSe2": 1.53}, "mixing_energy_meV_per_atom": 14.5, "interaction_parameter_eV_per_shared_site": 0.116, "formation_energy_eV_per_atom": -0.467, "density_g_per_cm3": 9.17, "volume_Å3_per_atom": 22.09, "volume_above_vegards_law_percent": 1.1, "mean_nearest_neighbour_distances_Å": {"W–Te": 2.71, "W–Se": 2.54}}, "structure": {"cell": {"a": 3.355, "c": 13.594}, "sites": [["W", "2c", "1/3", "2/3", 0.25], [{"Te": 0.25, "Se": 0.75}, "4f", "1/3", "2/3", 0.6248]], "relaxed_in": "r²SCAN+rVV10", "starting_structure": "one between the relaxed WTe2 and WSe2, both begun in the structure of WTe2, which is a calculated one from the Materials Project"}, "ground_state": {"method": "r²SCAN+rVV10", "program": "dft", "energy_above_hull_meV_per_atom": 22}, "notes_on_the_results": {"notes": ["The gap with spin–orbit coupling is HSE06's, less the 0.09 eV that the coupling takes from r²SCAN+rVV10's gap in this cell.", "The bowing is of the gap from Γ to near k = (0.2, 0.19, 0), which is 1.30 eV in WTe2 and 1.53 in WSe2.", "Among measured and predicted phases the hull is of WSe2 (P6_3/mmc) and WTe2 (Pmn2_1), and lies 7 meV per atom below the end members in this structure, from which the mixing energy is taken.", "The structure is the supercell's average, in WTe2's symmetry, and the atoms lie up to 0.26 Å from its sites. A learned potential took the relaxation's first steps, and DFT finished it.", "Another structure of this formula, one from the Materials Project in space group P3m1, lies 10 meV per atom above the crystal."]}, "run_times": {"this_property": ["r²SCAN+rVV10 single point, 2 runs (6 atoms): 9 s (72 k-points) and 11 s (98 k-points, spin-polarised) on 4 vCPUs (AMD EPYC).", "r²SCAN+rVV10 relaxation, 2 runs (6 atoms): 14 s (363 k-points, 4 steps) and 15 s (98 k-points, 7 steps) on 4 vCPUs (AMD EPYC).", "r²SCAN+rVV10 single point with band energies, 3 runs (6 atoms, 98 k-points): from 8 s (bands at 14 k-points) to 13 s (bands at 53 k-points) on 4 vCPUs (AMD EPYC), summing to 31 s.", "r²SCAN+rVV10+SOC single point with band energies (6 atoms, 72 k-points, bands at 9 k-points): 20 s on 4 vCPUs (AMD EPYC).", "r²SCAN+rVV10+SOC single point with band energies (6 atoms, 72 k-points, with a search for the band edges over many further k-points): 5 s on 16 vCPUs (AMD EPYC).", "The learned potential PET-MAD, first guess at the structure, which DFT may not use (6 atoms): 9 s on 4 vCPUs (AMD EPYC).", "r²SCAN+rVV10 single point, 3 runs (6 atoms): from 10 s (98 k-points, spin-polarised) to 12 s (120 k-points) on 4 vCPUs (Intel Xeon), summing to 33 s.", "r²SCAN+rVV10 relaxation, 3 runs (6 atoms): from 8 s (98 k-points, 2 steps) to 15 s (98 k-points, 7 steps) on 4 vCPUs (Intel Xeon), summing to 34 s.", "r²SCAN+rVV10 relaxation (90 atoms, 2×2×2 k-mesh, 6 steps): 3.2 min on 16 vCPUs (Intel Xeon).", "r²SCAN+rVV10 single point with band energies, 4 runs (6 atoms): from 6 s (15 k-points, bands at 3 k-points) to 10 s (98 k-points, bands at 70 k-points) on 4 vCPUs (Intel Xeon), summing to 29 s.", "r²SCAN+rVV10 single point with band energies (90 atoms, 1 k-point, bands at 8 k-points): 1.7 min on 16 vCPUs (Intel Xeon).", "The learned potential PET-MAD, relaxations of the shaken end members, with the choice of their supercell (90 atoms): 34 s on 4 vCPUs (AMD EPYC).", "HSE06 single point with band energies, 4 runs (6 atoms, bands at 3 k-points): from 21 s to 29 s (both of those: 15 k-points) on 16 vCPUs (Intel Xeon), summing to 1.8 min.", "icet and the learned potential PET-MAD, search for a special quasirandom structure, and its relaxation to start DFT from (90 atoms): 44 s on 4 vCPUs (Intel Xeon).", "r²SCAN+rVV10+SOC single point with band energies, 2 runs (6 atoms, 15 k-points, bands at 3 k-points): 13 to 14 s each on 4 vCPUs (Intel Xeon).", "r²SCAN+rVV10+SOC single point with band energies (90 atoms, 1 k-point, bands at 2 k-points): 6.8 min on 16 vCPUs (Intel Xeon).", "HSE06 single point with unfolded bands (90 atoms, 1 k-point, bands at 3 k-points): 42 min on 32 vCPUs (Intel Xeon).", "Together these used 27 vCPU-hours.", "Of these, the runs added for a random alloy's supercell (methods run: r²SCAN+rVV10, a learned potential, HSE06, r²SCAN+rVV10+SOC) used 26 vCPU-hours.", "A calculation may also rest on runs that weren't added for it.", "Its runs, timed or not, include those on its pure end members."]}}